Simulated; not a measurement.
{"material": "amorphous Nb₀.₉Nd₀.₁O₂.₄ on 4H-SiC", "family": "amorphous insulators on GaN and silicon carbide", "design": {"channel": "4H-SiC", "host": "Nb", "guest": "Nd", "share": 0.1, "nitrogen": 0}, "what": "one periodic stack of amorphous Nb₀.₉Nd₀.₁O₂.₄ and 4H-SiC(0001), with two interfaces", "formula": "Nb25Nd3C120H24O79Si120", "method": "Quenched from the melt with the learned potential PET-MAD, and partly relaxed in r²SCAN (our DFT code) with the channel's inner planes held. The barriers use this stack's line-up, HSE06 edges for the channel, and dielectric-dependent PBE0 edges for the vibrating glass. The channel is two mirrored halves, whose backs are capped with hydrogen and face each other across a gap.", "check_against_measurements": {"summary": "Barriers for holes were compared with 18 photoemission values from three groups, mostly of simple oxides on GaN. A change of insulator within one group's values was 0.63 eV off, against 1.03 eV for predicting no change, but among the metal oxides alone it was hardly better than predicting no change. Barriers for electrons failed the same check (1.6 eV off, no better than no change), and oxynitrides, the interface's own dipole and the other properties are unchecked.", "properties": {"barrier for holes": {"bar": "missed, with an error in a change of 0.63 eV, where 0.5 was allowed and predicting no change gives 1.03", "least_change_taken_as_resolved": "0.65 eV"}}, "failed": {"barrier for electrons": "an error in a change of 1.63 eV, against a bar of 0.50 and 1.60 for predicting no change"}}, "known_limit": "Against 12 measured cases on GaN and SiC, ten of this method's conduction edges were within about 0.8 eV, as often high as low. MgO's was about 3 eV too low, and that of an oxide of Al and Ti 1.5 eV too high. So a change in the barrier for electrons between insulators was no better than predicting none. Where our DFT code holds a lanthanide's 4f shell in the core, it uses pslibrary's PAW files with an added f projector. That projector was set by agreement with VASP, so a repeat in VASP isn't wholly independent.", "caveats": ["The learned potential treated Nd as La. DFT has Nd with its 4f shell in the core, so the edges leave out any 4f levels.", "By our own rule, a cell is partly crystallised if its cations' strongest Bragg peak is over half a perfect crystal's. Glassy ones have 0.15 to 0.4 of it, and some lie between.", "The hybrid's gaps of these glasses can miss those of real films by about 2 eV either way. Silica's is 9.9 eV against a measured 8.9 (Afanas'ev and Stesmans, 2000), and MgO's barriers on GaN are 2.3 eV for holes and 0.1 for electrons, against a measured 1.2 and 2.8 (Supardan and colleagues, 2019)."], "quench_ps": 13.8, "partly_crystallised": false, "strongest_bragg_peak_of_the_cations": 0.224, "barriers_ev": {"electrons": -0.23, "holes": 2.478}, "r2scan_gap_at_one_k_point_ev": 1.71, "largest_force_left_ev_angstrom": 0.591, "structure_from_learned_potential": {"lattice_angstrom": [[9.228, 5.328, 0.0], [-9.228, 5.328, 0.0], [0.0, 0.0, 46.725]], "sites_fractional": [["Si", 0.9976, 0.5067, 0.5877], ["Si", 0.1743, 0.8397, 0.5873], ["Si", 0.0029, 0.0042, 0.5866], ["Si", 0.1707, 0.34, 0.5872], ["Si", 0.3354, 0.6669, 0.5863], ["Si", 0.3388, 0.1694, 0.5864], ["Si", 0.4984, 0.5001, 0.586], ["Si", 0.667, 0.8364, 0.586], ["Si", 0.5014, 0.0033, 0.5858], ["Si", 0.6685, 0.3414, 0.5865], ["Si", 0.8332, 0.6691, 0.5855], ["Si", 0.8353, 0.1731, 0.5848], ["C", 0.1683, 0.6697, 0.574], ["C", 0.3363, 0.0035, 0.5721], ["C", 0.1693, 0.1701, 0.5742], ["C", 0.3347, 0.5021, 0.572], ["C", 0.5015, 0.836, 0.5732], ["C", 0.5013, 0.3362, 0.5723], ["C", 0.6657, 0.6697, 0.5733], ["C", 0.8352, 0.0036, 0.573], ["C", 0.6681, 0.1719, 0.5734], ["C", 0.8338, 0.5038, 0.5719], ["C", 0.0039, 0.8378, 0.5741], ["C", 0.0022, 0.3396, 0.5739], ["Si", 0.1666, 0.667, 0.5332], ["Si", 0.3336, 0.0004, 0.5324], ["Si", 0.1672, 0.1673, 0.5331], ["Si", 0.3334, 0.5001, 0.5324], ["Si", 0.5, 0.8334, 0.5326], ["Si", 0.5001, 0.3337, 0.5325], ["Si", 0.666, 0.6669, 0.5327], ["Si", 0.8337, 0.0003, 0.5325], ["Si", 0.6667, 0.1678, 0.5327], ["Si", 0.8334, 0.5004, 0.5324], ["Si", 0.0011, 0.8343, 0.533], ["Si", 0.0007, 0.335, 0.533], ["C", 0.1667, 0.5, 0.5193], ["C", 0.3333, 0.8333, 0.5193], ["C", 0.1667, 1.0, 0.5193], ["C", 0.3333, 0.3333, 0.5193], ["C", 0.5, 0.6667, 0.5193], ["C", 0.5, 0.1667, 0.5193], ["C", 0.6667, 0.5, 0.5193], ["C", 0.8333, 0.8333, 0.5193], ["C", 0.6667, 1.0, 0.5193], ["C", 0.8333, 0.3333, 0.5193], ["C", 0.0, 0.6667, 0.5193], ["C", 0.0, 0.1667, 0.5193], ["Si", 0.1667, 0.5, 0.4787], ["Si", 0.3333, 0.8333, 0.4787], ["Si", 0.1667, 1.0, 0.4787], ["Si", 0.3333, 0.3333, 0.4787], ["Si", 0.5, 0.6667, 0.4787], ["Si", 0.5, 0.1667, 0.4787], ["Si", 0.6667, 0.5, 0.4787], ["Si", 0.8333, 0.8333, 0.4787], ["Si", 0.6667, 1.0, 0.4787], ["Si", 0.8333, 0.3333, 0.4787], ["Si", 0.0, 0.6667, 0.4787], ["Si", 0.0, 0.1667, 0.4787], ["C", 0.1667, 0.6667, 0.4652], ["C", 0.3333, 0.0, 0.4652], ["C", 0.1667, 0.1667, 0.4652], ["C", 0.3333, 0.5, 0.4652], ["C", 0.5, 0.8333, 0.4652], ["C", 0.5, 0.3333, 0.4652], ["C", 0.6667, 0.6667, 0.4652], ["C", 0.8333, 0.0, 0.4652], ["C", 0.6667, 0.1667, 0.4652], ["C", 0.8333, 0.5, 0.4652], ["C", 0.0, 0.8333, 0.4652], ["C", 0.0, 0.3333, 0.4652], ["Si", 0.1667, 0.6667, 0.4248], ["Si", 0.3333, 0.0, 0.4248], ["Si", 0.1667, 0.1667, 0.4248], ["Si", 0.3333, 0.5, 0.4248], ["Si", 0.5, 0.8333, 0.4248], ["Si", 0.5, 0.3333, 0.4248], ["Si", 0.6667, 0.6667, 0.4248], ["Si", 0.8333, 0.0, 0.4248], ["Si", 0.6667, 0.1667, 0.4248], ["Si", 0.8333, 0.5, 0.4248], ["Si", 0.0, 0.8333, 0.4248], ["Si", 0.0, 0.3333, 0.4248], ["C", 1.0, 0.5, 0.4115], ["C", 0.1667, 0.8333, 0.4115], ["C", 0.0, 0.0, 0.4115], ["C", 0.1667, 0.3333, 0.4115], ["C", 0.3333, 0.6667, 0.4115], ["C", 0.3333, 0.1667, 0.4115], ["C", 0.5, 0.5, 0.4115], ["C", 0.6667, 0.8333, 0.4115], ["C", 0.5, 1.0, 0.4115], ["C", 0.6667, 0.3333, 0.4115], ["C", 0.8333, 0.6667, 0.4115], ["C", 0.8333, 0.1667, 0.4115], ["Si", 1.0, 0.5, 0.371], ["Si", 0.1667, 0.8333, 0.371], ["Si", 0.0, 0.0, 0.371], ["Si", 0.1667, 0.3333, 0.371], ["Si", 0.3333, 0.6667, 0.371], ["Si", 0.3333, 0.1667, 0.371], ["Si", 0.5, 0.5, 0.371], ["Si", 0.6667, 0.8333, 0.371], ["Si", 0.5, 1.0, 0.371], ["Si", 0.6667, 0.3333, 0.371], ["Si", 0.8333, 0.6667, 0.371], ["Si", 0.8333, 0.1667, 0.371], ["C", 0.1667, 0.6667, 0.3575], ["C", 0.3333, 0.0, 0.3575], ["C", 0.1667, 0.1667, 0.3575], ["C", 0.3333, 0.5, 0.3575], ["C", 0.5, 0.8333, 0.3575], ["C", 0.5, 0.3333, 0.3575], ["C", 0.6667, 0.6667, 0.3575], ["C", 0.8333, 0.0, 0.3575], ["C", 0.6667, 0.1667, 0.3575], ["C", 0.8333, 0.5, 0.3575], ["C", 0.0, 0.8333, 0.3575], ["C", 0.0, 0.3333, 0.3575], ["H", 0.1667, 0.6667, 0.3346], ["H", 0.3333, 0.0, 0.3346], ["H", 0.1667, 0.1667, 0.3346], ["H", 0.3333, 0.5, 0.3346], ["H", 0.5, 0.8333, 0.3346], ["H", 0.5, 0.3333, 0.3346], ["H", 0.6667, 0.6667, 0.3346], ["H", 0.8333, 0.0, 0.3346], ["H", 0.6667, 0.1667, 0.3346], ["H", 0.8333, 0.5, 0.3346], ["H", 0.0, 0.8333, 0.3346], ["H", 0.0, 0.3333, 0.3346], ["Si", 0.9981, 0.4996, 0.9988], ["Si", 0.1702, 0.8403, 0.9997], ["Si", 0.0044, 0.0033, 0.9992], ["Si", 0.1671, 0.3365, 1.0], ["Si", 0.3351, 0.6713, 0.0], ["Si", 0.335, 0.1728, 0.0015], ["Si", 0.4985, 0.5015, 0.9988], ["Si", 0.6668, 0.8352, 0.0003], ["Si", 0.5008, 0.0018, 0.0017], ["Si", 0.6644, 0.3336, 0.9996], ["Si", 0.8341, 0.6683, 0.9989], ["Si", 0.8316, 0.1701, 0.9978], ["C", 0.1667, 0.6698, 0.0123], ["C", 0.3354, 0.0047, 0.0142], ["C", 0.1666, 0.1699, 0.0139], ["C", 0.3338, 0.5032, 0.0131], ["C", 0.5012, 0.8354, 0.0144], ["C", 0.5015, 0.3383, 0.0136], ["C", 0.666, 0.6677, 0.0125], ["C", 0.8354, 0.003, 0.0117], ["C", 0.6672, 0.1693, 0.0135], ["C", 0.8319, 0.5006, 0.0129], ["C", 0.0008, 0.8354, 0.0129], ["C", 0.9994, 0.3336, 0.013], ["Si", 0.1664, 0.6671, 0.0533], ["Si", 0.3336, 0.0007, 0.0542], ["Si", 0.1662, 0.1671, 0.054], ["Si", 0.3335, 0.5005, 0.0536], ["Si", 0.5002, 0.8335, 0.0543], ["Si", 0.5006, 0.3346, 0.0539], ["Si", 0.6663, 0.6665, 0.0534], ["Si", 0.834, 0.0009, 0.0531], ["Si", 0.6673, 0.1676, 0.0538], ["Si", 0.833, 0.4999, 0.0533], ["Si", 0.0, 0.8335, 0.0535], ["Si", 0.9996, 0.333, 0.0534], ["C", 0.1667, 0.5, 0.0672], ["C", 0.3333, 0.8333, 0.0672], ["C", 0.1667, 1.0, 0.0672], ["C", 0.3333, 0.3333, 0.0672], ["C", 0.5, 0.6667, 0.0672], ["C", 0.5, 0.1667, 0.0672], ["C", 0.6667, 0.5, 0.0672], ["C", 0.8333, 0.8333, 0.0672], ["C", 0.6667, 1.0, 0.0672], ["C", 0.8333, 0.3333, 0.0672], ["C", 0.0, 0.6667, 0.0672], ["C", 0.0, 0.1667, 0.0672], ["Si", 0.1667, 0.5, 0.1078], ["Si", 0.3333, 0.8333, 0.1078], ["Si", 0.1667, 1.0, 0.1078], ["Si", 0.3333, 0.3333, 0.1078], ["Si", 0.5, 0.6667, 0.1078], ["Si", 0.5, 0.1667, 0.1078], ["Si", 0.6667, 0.5, 0.1078], ["Si", 0.8333, 0.8333, 0.1078], ["Si", 0.6667, 1.0, 0.1078], ["Si", 0.8333, 0.3333, 0.1078], ["Si", 0.0, 0.6667, 0.1078], ["Si", 0.0, 0.1667, 0.1078], ["C", 0.1667, 0.6667, 0.1213], ["C", 0.3333, 0.0, 0.1213], ["C", 0.1667, 0.1667, 0.1213], ["C", 0.3333, 0.5, 0.1213], ["C", 0.5, 0.8333, 0.1213], ["C", 0.5, 0.3333, 0.1213], ["C", 0.6667, 0.6667, 0.1213], ["C", 0.8333, 0.0, 0.1213], ["C", 0.6667, 0.1667, 0.1213], ["C", 0.8333, 0.5, 0.1213], ["C", 0.0, 0.8333, 0.1213], ["C", 0.0, 0.3333, 0.1213], ["Si", 0.1667, 0.6667, 0.1617], ["Si", 0.3333, 0.0, 0.1617], ["Si", 0.1667, 0.1667, 0.1617], ["Si", 0.3333, 0.5, 0.1617], ["Si", 0.5, 0.8333, 0.1617], ["Si", 0.5, 0.3333, 0.1617], ["Si", 0.6667, 0.6667, 0.1617], ["Si", 0.8333, 0.0, 0.1617], ["Si", 0.6667, 0.1667, 0.1617], ["Si", 0.8333, 0.5, 0.1617], ["Si", 0.0, 0.8333, 0.1617], ["Si", 0.0, 0.3333, 0.1617], ["C", 1.0, 0.5, 0.175], ["C", 0.1667, 0.8333, 0.175], ["C", 0.0, 0.0, 0.175], ["C", 0.1667, 0.3333, 0.175], ["C", 0.3333, 0.6667, 0.175], ["C", 0.3333, 0.1667, 0.175], ["C", 0.5, 0.5, 0.175], ["C", 0.6667, 0.8333, 0.175], ["C", 0.5, 1.0, 0.175], ["C", 0.6667, 0.3333, 0.175], ["C", 0.8333, 0.6667, 0.175], ["C", 0.8333, 0.1667, 0.175], ["Si", 1.0, 0.5, 0.2155], ["Si", 0.1667, 0.8333, 0.2155], ["Si", 0.0, 0.0, 0.2155], ["Si", 0.1667, 0.3333, 0.2155], ["Si", 0.3333, 0.6667, 0.2155], ["Si", 0.3333, 0.1667, 0.2155], ["Si", 0.5, 0.5, 0.2155], ["Si", 0.6667, 0.8333, 0.2155], ["Si", 0.5, 1.0, 0.2155], ["Si", 0.6667, 0.3333, 0.2155], ["Si", 0.8333, 0.6667, 0.2155], ["Si", 0.8333, 0.1667, 0.2155], ["C", 0.1667, 0.6667, 0.229], ["C", 0.3333, 0.0, 0.229], ["C", 0.1667, 0.1667, 0.229], ["C", 0.3333, 0.5, 0.229], ["C", 0.5, 0.8333, 0.229], ["C", 0.5, 0.3333, 0.229], ["C", 0.6667, 0.6667, 0.229], ["C", 0.8333, 0.0, 0.229], ["C", 0.6667, 0.1667, 0.229], ["C", 0.8333, 0.5, 0.229], ["C", 0.0, 0.8333, 0.229], ["C", 0.0, 0.3333, 0.229], ["H", 0.1667, 0.6667, 0.2519], ["H", 0.3333, 0.0, 0.2519], ["H", 0.1667, 0.1667, 0.2519], ["H", 0.3333, 0.5, 0.2519], ["H", 0.5, 0.8333, 0.2519], ["H", 0.5, 0.3333, 0.2519], ["H", 0.6667, 0.6667, 0.2519], ["H", 0.8333, 0.0, 0.2519], ["H", 0.6667, 0.1667, 0.2519], ["H", 0.8333, 0.5, 0.2519], ["H", 0.0, 0.8333, 0.2519], ["H", 0.0, 0.3333, 0.2519], ["O", 0.1775, 0.3443, 0.9646], ["O", 0.4929, 0.8902, 0.7975], ["Nb", 0.8332, 0.0156, 0.6407], ["O", 0.1778, 0.8638, 0.8588], ["O", 0.9124, 0.4608, 0.6795], ["O", 0.7197, 0.5212, 0.7701], ["O", 0.6466, 0.3197, 0.9643], ["O", 0.4654, 0.6618, 0.6739], ["O", 0.3667, 0.3575, 0.8215], ["O", 0.3201, 0.783, 0.9123], ["O", 0.6533, 0.8348, 0.9649], ["Nb", 0.8992, 0.5844, 0.7759], ["O", 0.3598, 0.3654, 0.6672], ["O", 0.1805, 0.7249, 0.7794], ["Nb", 0.5096, 0.8269, 0.9403], ["O", 0.0801, 0.3085, 0.7749], ["O", 0.9767, 0.5167, 0.6219], ["O", 0.9178, 0.9179, 0.8581], ["O", 0.8269, 0.6646, 0.6198], ["Nb", 0.4629, 0.3951, 0.8635], ["O", 0.2638, 0.4779, 0.9126], ["O", 0.1834, 0.3571, 0.6216], ["Nb", 0.3545, 0.7546, 0.7722], ["O", 0.3436, 0.574, 0.784], ["O", 0.9313, 0.227, 0.8724], ["O", 0.3585, 0.168, 0.6212], ["Nb", 0.8532, 0.551, 0.6497], ["O", 0.4871, 0.416, 0.9053], ["O", 0.7775, 0.1314, 0.7425], ["Nb", 0.1884, 0.0246, 0.9408], ["O", 0.3343, 0.1918, 0.8605], ["Nb", 0.1334, 0.7348, 0.8969], ["Nd", 0.8721, 0.4189, 0.8465], ["Nb", 0.8191, 0.9976, 0.7195], ["O", 0.1983, 0.9837, 0.6713], ["O", 0.9905, 0.4879, 0.9648], ["Nb", 0.9225, 0.0933, 0.8472], ["O", 0.172, 0.501, 0.6704], ["Nd", 0.9867, 0.3391, 0.93], ["Nb", 0.0747, 0.8615, 0.6983], ["O", 0.9525, 0.4952, 0.7425], ["Nb", 0.33, 0.3805, 0.9342], ["O", 0.9684, 0.7811, 0.7637], ["O", 0.1881, 0.8755, 0.9652], ["Nb", 0.0678, 0.5079, 0.7037], ["O", 0.5039, 0.9957, 0.9665], ["O", 0.4825, 0.8651, 0.8596], ["O", 0.6131, 0.0045, 0.9187], ["Nb", 0.2191, 0.401, 0.8048], ["Nb", 0.3813, 0.6835, 0.8801], ["O", 0.9229, 0.6546, 0.8732], ["O", 0.0911, 0.184, 0.826], ["Nb", 0.9226, 0.3089, 0.7579], ["O", 0.1905, 0.6264, 0.8694], ["O", 0.1997, 0.1929, 0.9201], ["O", 0.1769, 0.9886, 0.7319], ["O", 0.6388, 0.8407, 0.7178], ["O", 0.929, 0.6409, 0.8176], ["O", 0.9896, 0.0113, 0.6229], ["Nb", 0.5576, 0.0133, 0.8316], ["O", 0.7339, 0.3062, 0.9122], ["O", 0.923, 0.909, 0.7048], ["O", 0.1173, 0.4516, 0.8265], ["O", 0.6672, 0.4788, 0.6679], ["O", 0.9458, 0.028, 0.754], ["O", 0.4281, 0.8686, 0.7384], ["Nb", 0.087, 0.9867, 0.7656], ["O", 0.7555, 0.0343, 0.8251], ["O", 0.3556, 0.6904, 0.9652], ["O", 0.0979, 0.9465, 0.8105], ["O", 0.485, 0.4851, 0.6209], ["Nb", 0.3578, 0.9864, 0.6491], ["O", 0.2827, 0.6071, 0.7212], ["O", 0.4263, 0.5599, 0.8599], ["O", 0.331, 0.1834, 0.9666], ["Nb", 0.589, 0.1557, 0.9346], ["O", 0.6689, 0.3599, 0.6212], ["Nb", 0.3217, 0.5095, 0.6491], ["O", 0.2033, 0.8609, 0.6218], ["O", 0.4974, 0.0015, 0.6207], ["O", 0.9429, 0.7233, 0.6694], ["O", 0.0977, 0.8825, 0.9117], ["O", 0.4849, 0.4914, 0.9633], ["O", 0.8689, 0.3799, 0.7911], ["O", 0.0202, 0.3289, 0.7197], ["O", 0.1133, 0.7147, 0.7082], ["O", 0.4112, 0.0679, 0.8174], ["Nb", 0.9981, 0.7997, 0.8445], ["O", 0.6593, 0.196, 0.8455], ["O", 0.6424, 0.4452, 0.8541], ["Nd", 0.7554, 0.5305, 0.9264], ["O", 0.6806, 0.8561, 0.6222], ["O", 0.253, 0.166, 0.7809], ["Nb", 0.5011, 0.3373, 0.6499], ["O", 0.4844, 0.1685, 0.6668], ["O", 0.8237, 0.0589, 0.679], ["Nb", 0.433, 0.7667, 0.7039], ["O", 0.8299, 0.6663, 0.9644], ["O", 0.5261, 0.7195, 0.9104], ["O", 0.8209, 0.1755, 0.9631], ["O", 0.4084, 0.1025, 0.9221], ["O", 0.0034, 0.5675, 0.9143], ["O", 0.3453, 0.6549, 0.6208], ["Nb", 0.2793, 0.1305, 0.8206], ["O", 0.8337, 0.165, 0.621], ["O", 0.0322, 0.0112, 0.964], ["O", 0.3884, 0.8713, 0.6762]]}, "structure_after_r2scan": {"lattice_angstrom": [[9.228, 5.328, 0.0], [-9.228, 5.328, 0.0], [0.0, 0.0, 46.725]], "sites_fractional": [["Si", 0.9965, 0.5, 0.587], ["Si", 0.171, 0.8368, 0.5871], ["Si", 0.0005, 0.0006, 0.5868], ["Si", 0.1687, 0.3373, 0.588], ["Si", 0.3338, 0.664, 0.5868], ["Si", 0.3364, 0.1671, 0.5865], ["Si", 0.4969, 0.4979, 0.5866], ["Si", 0.6653, 0.8326, 0.5859], ["Si", 0.499, 0.9999, 0.5863], ["Si", 0.6665, 0.3367, 0.5863], ["Si", 0.8327, 0.6651, 0.5861], ["Si", 0.8331, 0.1683, 0.5861], ["C", 0.1668, 0.6666, 0.5743], ["C", 0.3346, 0.0013, 0.5723], ["C", 0.1674, 0.1678, 0.5747], ["C", 0.3332, 0.4996, 0.5725], ["C", 0.4995, 0.8331, 0.5735], ["C", 0.4999, 0.3341, 0.5727], ["C", 0.6654, 0.6663, 0.5737], ["C", 0.8334, 0.0005, 0.5731], ["C", 0.6668, 0.1681, 0.5738], ["C", 0.8327, 0.5003, 0.5721], ["C", 0.0012, 0.8344, 0.5741], ["C", 0.0002, 0.3341, 0.5741], ["Si", 0.1666, 0.6665, 0.5332], ["Si", 0.3335, 0.0002, 0.5325], ["Si", 0.1669, 0.1669, 0.5333], ["Si", 0.3331, 0.4996, 0.5326], ["Si", 0.4997, 0.833, 0.5327], ["Si", 0.4998, 0.3334, 0.5326], ["Si", 0.666, 0.6662, 0.5328], ["Si", 0.8334, 0.0001, 0.5325], ["Si", 0.6667, 0.1671, 0.5328], ["Si", 0.8331, 0.4999, 0.5324], ["Si", 0.0005, 0.8337, 0.533], ["Si", 0.0002, 0.3336, 0.5331], ["C", 0.1667, 0.5, 0.5193], ["C", 0.3333, 0.8333, 0.5193], ["C", 0.1667, 1.0, 0.5193], ["C", 0.3333, 0.3333, 0.5193], ["C", 0.5, 0.6667, 0.5193], ["C", 0.5, 0.1667, 0.5193], ["C", 0.6667, 0.5, 0.5193], ["C", 0.8333, 0.8333, 0.5193], ["C", 0.6667, 1.0, 0.5193], ["C", 0.8333, 0.3333, 0.5193], ["C", 0.0, 0.6667, 0.5193], ["C", 0.0, 0.1667, 0.5193], ["Si", 0.1667, 0.5, 0.4787], ["Si", 0.3333, 0.8333, 0.4787], ["Si", 0.1667, 1.0, 0.4787], ["Si", 0.3333, 0.3333, 0.4787], ["Si", 0.5, 0.6667, 0.4787], ["Si", 0.5, 0.1667, 0.4787], ["Si", 0.6667, 0.5, 0.4787], ["Si", 0.8333, 0.8333, 0.4787], ["Si", 0.6667, 1.0, 0.4787], ["Si", 0.8333, 0.3333, 0.4787], ["Si", 0.0, 0.6667, 0.4787], ["Si", 0.0, 0.1667, 0.4787], ["C", 0.1667, 0.6667, 0.4652], ["C", 0.3333, 0.0, 0.4652], ["C", 0.1667, 0.1667, 0.4652], ["C", 0.3333, 0.5, 0.4652], ["C", 0.5, 0.8333, 0.4652], ["C", 0.5, 0.3333, 0.4652], ["C", 0.6667, 0.6667, 0.4652], ["C", 0.8333, 0.0, 0.4652], ["C", 0.6667, 0.1667, 0.4652], ["C", 0.8333, 0.5, 0.4652], ["C", 0.0, 0.8333, 0.4652], ["C", 0.0, 0.3333, 0.4652], ["Si", 0.1667, 0.6667, 0.4248], ["Si", 0.3333, 0.0, 0.4248], ["Si", 0.1667, 0.1667, 0.4248], ["Si", 0.3333, 0.5, 0.4248], ["Si", 0.5, 0.8333, 0.4248], ["Si", 0.5, 0.3333, 0.4248], ["Si", 0.6667, 0.6667, 0.4248], ["Si", 0.8333, 0.0, 0.4248], ["Si", 0.6667, 0.1667, 0.4248], ["Si", 0.8333, 0.5, 0.4248], ["Si", 0.0, 0.8333, 0.4248], ["Si", 0.0, 0.3333, 0.4248], ["C", 1.0, 0.5, 0.4115], ["C", 0.1667, 0.8333, 0.4115], ["C", 0.0, 0.0, 0.4115], ["C", 0.1667, 0.3333, 0.4115], ["C", 0.3333, 0.6667, 0.4115], ["C", 0.3333, 0.1667, 0.4115], ["C", 0.5, 0.5, 0.4115], ["C", 0.6667, 0.8333, 0.4115], ["C", 0.5, 1.0, 0.4115], ["C", 0.6667, 0.3333, 0.4115], ["C", 0.8333, 0.6667, 0.4115], ["C", 0.8333, 0.1667, 0.4115], ["Si", 1.0, 0.5, 0.371], ["Si", 0.1667, 0.8333, 0.371], ["Si", 0.0, 0.0, 0.371], ["Si", 0.1667, 0.3333, 0.371], ["Si", 0.3333, 0.6667, 0.371], ["Si", 0.3333, 0.1667, 0.371], ["Si", 0.5, 0.5, 0.371], ["Si", 0.6667, 0.8333, 0.371], ["Si", 0.5, 1.0, 0.371], ["Si", 0.6667, 0.3333, 0.371], ["Si", 0.8333, 0.6667, 0.371], ["Si", 0.8333, 0.1667, 0.371], ["C", 0.1667, 0.6667, 0.3575], ["C", 0.3333, 0.0, 0.3575], ["C", 0.1667, 0.1667, 0.3575], ["C", 0.3333, 0.5, 0.3575], ["C", 0.5, 0.8333, 0.3575], ["C", 0.5, 0.3333, 0.3575], ["C", 0.6667, 0.6667, 0.3575], ["C", 0.8333, 0.0, 0.3575], ["C", 0.6667, 0.1667, 0.3575], ["C", 0.8333, 0.5, 0.3575], ["C", 0.0, 0.8333, 0.3575], ["C", 0.0, 0.3333, 0.3575], ["H", 0.1667, 0.6667, 0.3346], ["H", 0.3333, 0.0, 0.3346], ["H", 0.1667, 0.1667, 0.3346], ["H", 0.3333, 0.5, 0.3346], ["H", 0.5, 0.8333, 0.3346], ["H", 0.5, 0.3333, 0.3346], ["H", 0.6667, 0.6667, 0.3346], ["H", 0.8333, 0.0, 0.3346], ["H", 0.6667, 0.1667, 0.3346], ["H", 0.8333, 0.5, 0.3346], ["H", 0.0, 0.8333, 0.3346], ["H", 0.0, 0.3333, 0.3346], ["Si", 0.9934, 0.4946, 0.9982], ["Si", 0.1691, 0.8361, 0.0007], ["Si", 0.003, 0.9977, 0.9994], ["Si", 0.1655, 0.3327, 0.0], ["Si", 0.3346, 0.6681, 0.9999], ["Si", 0.3328, 0.1688, 0.0009], ["Si", 0.4968, 0.4972, 0.9994], ["Si", 0.666, 0.8316, 0.0006], ["Si", 0.5004, 0.9978, 0.0015], ["Si", 0.663, 0.3284, 0.9993], ["Si", 0.8323, 0.6658, 0.9995], ["Si", 0.8312, 0.165, 0.9981], ["C", 0.1644, 0.6646, 0.0118], ["C", 0.3355, 0.0023, 0.0139], ["C", 0.1654, 0.1663, 0.0136], ["C", 0.3323, 0.4998, 0.013], ["C", 0.5002, 0.8322, 0.0144], ["C", 0.5, 0.3334, 0.0132], ["C", 0.6642, 0.6642, 0.0128], ["C", 0.835, 0.9992, 0.0118], ["C", 0.6667, 0.1654, 0.0134], ["C", 0.8296, 0.497, 0.0127], ["C", 0.9999, 0.8317, 0.0135], ["C", 0.9983, 0.3313, 0.0126], ["Si", 0.1658, 0.6658, 0.0532], ["Si", 0.3339, 0.0008, 0.0541], ["Si", 0.166, 0.1664, 0.0539], ["Si", 0.3332, 0.5001, 0.0536], ["Si", 0.5, 0.833, 0.0543], ["Si", 0.5004, 0.3336, 0.0538], ["Si", 0.6658, 0.6658, 0.0535], ["Si", 0.8341, 0.0002, 0.0532], ["Si", 0.6671, 0.1669, 0.0537], ["Si", 0.8325, 0.4991, 0.0533], ["Si", 0.9999, 0.833, 0.0537], ["Si", 0.9994, 0.3328, 0.0533], ["C", 0.1667, 0.5, 0.0672], ["C", 0.3333, 0.8333, 0.0672], ["C", 0.1667, 1.0, 0.0672], ["C", 0.3333, 0.3333, 0.0672], ["C", 0.5, 0.6667, 0.0672], ["C", 0.5, 0.1667, 0.0672], ["C", 0.6667, 0.5, 0.0672], ["C", 0.8333, 0.8333, 0.0672], ["C", 0.6667, 1.0, 0.0672], ["C", 0.8333, 0.3333, 0.0672], ["C", 0.0, 0.6667, 0.0672], ["C", 0.0, 0.1667, 0.0672], ["Si", 0.1667, 0.5, 0.1078], ["Si", 0.3333, 0.8333, 0.1078], ["Si", 0.1667, 1.0, 0.1078], ["Si", 0.3333, 0.3333, 0.1078], ["Si", 0.5, 0.6667, 0.1078], ["Si", 0.5, 0.1667, 0.1078], ["Si", 0.6667, 0.5, 0.1078], ["Si", 0.8333, 0.8333, 0.1078], ["Si", 0.6667, 1.0, 0.1078], ["Si", 0.8333, 0.3333, 0.1078], ["Si", 0.0, 0.6667, 0.1078], ["Si", 0.0, 0.1667, 0.1078], ["C", 0.1667, 0.6667, 0.1213], ["C", 0.3333, 0.0, 0.1213], ["C", 0.1667, 0.1667, 0.1213], ["C", 0.3333, 0.5, 0.1213], ["C", 0.5, 0.8333, 0.1213], ["C", 0.5, 0.3333, 0.1213], ["C", 0.6667, 0.6667, 0.1213], ["C", 0.8333, 0.0, 0.1213], ["C", 0.6667, 0.1667, 0.1213], ["C", 0.8333, 0.5, 0.1213], ["C", 0.0, 0.8333, 0.1213], ["C", 0.0, 0.3333, 0.1213], ["Si", 0.1667, 0.6667, 0.1617], ["Si", 0.3333, 0.0, 0.1617], ["Si", 0.1667, 0.1667, 0.1617], ["Si", 0.3333, 0.5, 0.1617], ["Si", 0.5, 0.8333, 0.1617], ["Si", 0.5, 0.3333, 0.1617], ["Si", 0.6667, 0.6667, 0.1617], ["Si", 0.8333, 0.0, 0.1617], ["Si", 0.6667, 0.1667, 0.1617], ["Si", 0.8333, 0.5, 0.1617], ["Si", 0.0, 0.8333, 0.1617], ["Si", 0.0, 0.3333, 0.1617], ["C", 1.0, 0.5, 0.175], ["C", 0.1667, 0.8333, 0.175], ["C", 0.0, 0.0, 0.175], ["C", 0.1667, 0.3333, 0.175], ["C", 0.3333, 0.6667, 0.175], ["C", 0.3333, 0.1667, 0.175], ["C", 0.5, 0.5, 0.175], ["C", 0.6667, 0.8333, 0.175], ["C", 0.5, 1.0, 0.175], ["C", 0.6667, 0.3333, 0.175], ["C", 0.8333, 0.6667, 0.175], ["C", 0.8333, 0.1667, 0.175], ["Si", 1.0, 0.5, 0.2155], ["Si", 0.1667, 0.8333, 0.2155], ["Si", 0.0, 0.0, 0.2155], ["Si", 0.1667, 0.3333, 0.2155], ["Si", 0.3333, 0.6667, 0.2155], ["Si", 0.3333, 0.1667, 0.2155], ["Si", 0.5, 0.5, 0.2155], ["Si", 0.6667, 0.8333, 0.2155], ["Si", 0.5, 1.0, 0.2155], ["Si", 0.6667, 0.3333, 0.2155], ["Si", 0.8333, 0.6667, 0.2155], ["Si", 0.8333, 0.1667, 0.2155], ["C", 0.1667, 0.6667, 0.229], ["C", 0.3333, 0.0, 0.229], ["C", 0.1667, 0.1667, 0.229], ["C", 0.3333, 0.5, 0.229], ["C", 0.5, 0.8333, 0.229], ["C", 0.5, 0.3333, 0.229], ["C", 0.6667, 0.6667, 0.229], ["C", 0.8333, 0.0, 0.229], ["C", 0.6667, 0.1667, 0.229], ["C", 0.8333, 0.5, 0.229], ["C", 0.0, 0.8333, 0.229], ["C", 0.0, 0.3333, 0.229], ["H", 0.1667, 0.6667, 0.2519], ["H", 0.3333, 0.0, 0.2519], ["H", 0.1667, 0.1667, 0.2519], ["H", 0.3333, 0.5, 0.2519], ["H", 0.5, 0.8333, 0.2519], ["H", 0.5, 0.3333, 0.2519], ["H", 0.6667, 0.6667, 0.2519], ["H", 0.8333, 0.0, 0.2519], ["H", 0.6667, 0.1667, 0.2519], ["H", 0.8333, 0.5, 0.2519], ["H", 0.0, 0.8333, 0.2519], ["H", 0.0, 0.3333, 0.2519], ["O", 0.171, 0.3343, 0.9646], ["O", 0.4924, 0.838, 0.7937], ["Nb", 0.8262, 0.9998, 0.641], ["O", 0.1391, 0.8021, 0.859], ["O", 0.8827, 0.4025, 0.6785], ["O", 0.6593, 0.4303, 0.7733], ["O", 0.6481, 0.3092, 0.9635], ["O", 0.4492, 0.661, 0.6764], ["O", 0.3332, 0.2813, 0.8237], ["O", 0.3285, 0.7659, 0.9114], ["O", 0.6548, 0.8291, 0.9652], ["Nb", 0.8384, 0.4906, 0.7789], ["O", 0.3614, 0.365, 0.6681], ["O", 0.1954, 0.7118, 0.7788], ["Nb", 0.5123, 0.8105, 0.9395], ["O", 0.0655, 0.2491, 0.7777], ["O", 0.9739, 0.4968, 0.6217], ["O", 0.8744, 0.8402, 0.8597], ["O", 0.829, 0.6534, 0.6208], ["Nb", 0.4373, 0.3237, 0.8642], ["O", 0.2694, 0.4579, 0.9132], ["O", 0.1807, 0.3564, 0.6227], ["Nb", 0.3426, 0.6946, 0.7699], ["O", 0.3074, 0.5192, 0.7917], ["O", 0.9053, 0.1615, 0.8762], ["O", 0.3551, 0.1673, 0.6215], ["Nb", 0.8482, 0.5257, 0.6478], ["O", 0.466, 0.3666, 0.9056], ["O", 0.7721, 0.0686, 0.7444], ["Nb", 0.1791, 0.0031, 0.9402], ["O", 0.3104, 0.1212, 0.8633], ["Nb", 0.1483, 0.7098, 0.8961], ["Nd", 0.8282, 0.3404, 0.8553], ["Nb", 0.8081, 0.9317, 0.7214], ["O", 0.1878, 0.9846, 0.6721], ["O", 0.9708, 0.4752, 0.9636], ["Nb", 0.8964, 0.0267, 0.8503], ["O", 0.1766, 0.493, 0.6754], ["Nd", 0.9942, 0.3068, 0.9305], ["Nb", 0.086, 0.8361, 0.6966], ["O", 0.921, 0.4329, 0.7431], ["Nb", 0.3354, 0.3545, 0.9356], ["O", 0.931, 0.6888, 0.7668], ["O", 0.1885, 0.8684, 0.9662], ["Nb", 0.0255, 0.4515, 0.7045], ["O", 0.5068, 0.9897, 0.9663], ["O", 0.4804, 0.8038, 0.8581], ["O", 0.611, 0.9885, 0.9184], ["Nb", 0.1907, 0.3396, 0.8098], ["Nb", 0.3762, 0.623, 0.8815], ["O", 0.8886, 0.5901, 0.8777], ["O", 0.0669, 0.1089, 0.8298], ["Nb", 0.912, 0.2489, 0.7581], ["O", 0.1999, 0.5956, 0.8687], ["O", 0.1814, 0.1686, 0.9208], ["O", 0.1647, 0.9076, 0.7345], ["O", 0.6463, 0.7757, 0.7239], ["O", 0.8809, 0.5529, 0.8208], ["O", 0.9843, 0.0008, 0.6229], ["Nb", 0.5361, 0.9428, 0.8296], ["O", 0.7426, 0.2837, 0.9104], ["O", 0.9279, 0.8559, 0.7039], ["O", 0.0721, 0.3682, 0.8317], ["O", 0.6686, 0.4702, 0.6682], ["O", 0.9387, 0.9514, 0.7556], ["O", 0.4308, 0.8313, 0.7345], ["Nb", 0.0643, 0.8937, 0.7682], ["O", 0.7445, 0.9761, 0.8258], ["O", 0.3556, 0.6852, 0.965], ["O", 0.0551, 0.8626, 0.813], ["O", 0.4837, 0.4841, 0.6218], ["Nb", 0.3481, 0.9813, 0.6485], ["O", 0.2641, 0.5622, 0.7323], ["O", 0.4054, 0.4942, 0.86], ["O", 0.3259, 0.1784, 0.9655], ["Nb", 0.5878, 0.1408, 0.9342], ["O", 0.6663, 0.3517, 0.6214], ["Nb", 0.3224, 0.5078, 0.6498], ["O", 0.1943, 0.8572, 0.6217], ["O", 0.4916, 0.9965, 0.6214], ["O", 0.9718, 0.6846, 0.6686], ["O", 0.0957, 0.8447, 0.9135], ["O", 0.4768, 0.479, 0.9639], ["O", 0.8387, 0.3043, 0.79], ["O", 0.0081, 0.2809, 0.7193], ["O", 0.1326, 0.6719, 0.7075], ["O", 0.3717, 0.9809, 0.8209], ["Nb", 0.9476, 0.7168, 0.8466], ["O", 0.6342, 0.1255, 0.8442], ["O", 0.615, 0.3687, 0.8544], ["Nd", 0.8163, 0.5178, 0.9319], ["O", 0.6745, 0.844, 0.622], ["O", 0.2266, 0.075, 0.7842], ["Nb", 0.4979, 0.3313, 0.6504], ["O", 0.4778, 0.1629, 0.6676], ["O", 0.811, 0.0034, 0.6802], ["Nb", 0.3476, 0.711, 0.7042], ["O", 0.8301, 0.6668, 0.9652], ["O", 0.5309, 0.6964, 0.9112], ["O", 0.8243, 0.1662, 0.9632], ["O", 0.404, 0.0835, 0.9229], ["O", 0.0306, 0.5322, 0.9126], ["O", 0.3419, 0.6513, 0.6216], ["Nb", 0.2409, 0.0462, 0.8237], ["O", 0.8292, 0.1556, 0.6223], ["O", 0.0283, 0.9967, 0.9641], ["O", 0.3468, 0.8534, 0.6752]]}, "definitions": "The barrier for holes is the channel's valence edge less the insulator's, and that for electrons is the insulator's conduction edge less the channel's. By our own rule, the glass's valence edge passes over one filled level for every 20 anions, which in oxides usually puts it 0.2 to 0.7 eV under the highest, and with nitrogen can put it further. Its conduction edge passes over up to as many empty levels that are spread over fewer than ten atoms.", "run_times": ["r²SCAN and HSE06 on the channel's crystal in our DFT code (8 atoms): 8 s on 16 vCPUs (Intel Xeon).", "melt, quench and vibrations of the glass with PET-MAD, 6 runs (102 atoms): 1,834 to 2,018 s each on 4 vCPUs (AMD EPYC).", "r²SCAN relaxation of the glass in our DFT code, 6 runs (102 atoms): 202 to 1,557 s each on 16 vCPUs (AMD EPYC, Intel Xeon).", "levels of the glass in our DFT code, once with HSE06 and twice with dielectric-dependent PBE0, 6 runs (102 atoms): 469 to 1,595 s each on 16 vCPUs (AMD EPYC, Intel Xeon).", "melt and quench of the insulator on the channel with PET-MAD, 10 runs (275 atoms): 1,355 to 1,868 s each on 16 vCPUs (AMD EPYC).", "r²SCAN relaxation of the stack in our DFT code, 10 runs (371 atoms): 282 to 1,020 s each on 16 vCPUs (AMD EPYC, Intel Xeon)."]}